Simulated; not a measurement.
{"material": "amorphous Zn₀.₉Hf₀.₁O₀.₆₇N₀.₂₉ on GaN", "family": "amorphous insulators on GaN and silicon carbide", "design": {"channel": "GaN", "host": "Zn", "guest": "Hf", "share": 0.1, "nitrogen": 0.3}, "what": "one periodic stack of amorphous Zn₀.₉Hf₀.₁O₀.₆₇N₀.₂₉ and GaN(0001), with two interfaces", "formula": "Ga120Hf8Zn68H18N144O57", "method": "Quenched from the melt with the learned potential PET-MAD, and partly relaxed in r²SCAN with the channel's inner planes held. The barriers use this stack's line-up, HSE06 edges for the channel, and dielectric-dependent PBE0 edges for the vibrating glass. The channel is two mirrored halves, whose backs are capped with hydrogen and face each other across a gap.", "check_against_measurements": {"summary": "Barriers for holes were compared with 18 photoemission values from three groups, mostly of simple oxides on GaN. A change of insulator within one group's values was 0.63 eV off, against 1.03 eV for predicting no change, but among the metal oxides alone it was hardly better than predicting no change. Barriers for electrons failed the same check (1.6 eV off, no better than no change), and oxynitrides, the interface's own dipole and the other properties are unchecked.", "properties": {"barrier for holes": {"bar": "missed, with an error in a change of 0.63 eV, where 0.5 was allowed and predicting no change gives 1.03", "least_change_taken_as_resolved": "0.65 eV"}}, "failed": {"barrier for electrons": "an error in a change of 1.63 eV, against a bar of 0.50 and 1.60 for predicting no change"}}, "known_limit": "Against 12 measured cases on GaN and SiC, ten of this method's conduction edges were within about 0.8 eV, as often high as low. MgO's was about 3 eV too low, and that of an oxide of Al and Ti 1.5 eV too high. So a change in the barrier for electrons between insulators was no better than predicting none.", "caveats": ["By our own rule, a cell is partly crystallised if its cations' strongest Bragg peak is over half a perfect crystal's. Glassy ones have 0.15 to 0.4 of it, and some lie between.", "The hybrid's gaps of these glasses can miss those of real films by about 2 eV either way. Silica's is 9.9 eV against a measured 8.9 (Afanas'ev and Stesmans, 2000), and MgO's barriers on GaN are 2.3 eV for holes and 0.1 for electrons, against a measured 1.2 and 2.8 (Supardan and colleagues, 2019)."], "against_photoemission": "This very pair wasn't compared. In the check's ZnO on GaN, the barrier for holes is 0.71 eV below one group's measured value. Nitrogen moves the valence edge, and this design may miss by another amount.", "quench_ps": 14.7, "partly_crystallised": false, "strongest_bragg_peak_of_the_cations": 0.251, "barriers_ev": {"electrons": -0.421, "holes": -0.285}, "r2scan_gap_at_one_k_point_ev": 1.439, "largest_force_left_ev_angstrom": 0.197, "structure_from_learned_potential": {"lattice_angstrom": [[9.567, 5.524, 0.0], [-9.567, 5.524, 0.0], [0.0, 0.0, 49.951]], "sites_fractional": [["Ga", 0.9949, 0.4993, 0.5633], ["Ga", 0.1629, 0.8314, 0.5602], ["Ga", 0.9958, 0.0001, 0.5591], ["Ga", 0.1665, 0.3357, 0.5602], ["Ga", 0.332, 0.6693, 0.5605], ["Ga", 0.3286, 0.1643, 0.5616], ["Ga", 0.4991, 0.4966, 0.5612], ["Ga", 0.6614, 0.8287, 0.5606], ["Ga", 0.4955, 0.9986, 0.5656], ["Ga", 0.6649, 0.3304, 0.5613], ["Ga", 0.8324, 0.6674, 0.5605], ["Ga", 0.8315, 0.1636, 0.5614], ["N", 0.1624, 0.6638, 0.5487], ["N", 0.3322, 0.9992, 0.5495], ["N", 0.1651, 0.1677, 0.5483], ["N", 0.3347, 0.502, 0.5488], ["N", 0.4982, 0.8363, 0.5492], ["N", 0.4969, 0.3293, 0.549], ["N", 0.6637, 0.6637, 0.5484], ["N", 0.8272, 0.9965, 0.5482], ["N", 0.6629, 0.1622, 0.5498], ["N", 0.8303, 0.4986, 0.5488], ["N", 0.9979, 0.8337, 0.5479], ["N", 0.9971, 0.3332, 0.5491], ["Ga", 0.1656, 0.6657, 0.5097], ["Ga", 0.3343, 0.0001, 0.5102], ["Ga", 0.1671, 0.1671, 0.5093], ["Ga", 0.334, 0.5006, 0.5095], ["Ga", 0.4999, 0.8348, 0.51], ["Ga", 0.4998, 0.3328, 0.5098], ["Ga", 0.6663, 0.6663, 0.5094], ["Ga", 0.8322, 0.9997, 0.5092], ["Ga", 0.6655, 0.1653, 0.5104], ["Ga", 0.8333, 0.4996, 0.5098], ["Ga", 0.9998, 0.8331, 0.5091], ["Ga", 0.9993, 0.3337, 0.5099], ["N", 0.0, 0.5, 0.4969], ["N", 0.1667, 0.8333, 0.4969], ["N", 0.0, 0.0, 0.4969], ["N", 0.1667, 0.3333, 0.4969], ["N", 0.3333, 0.6667, 0.4969], ["N", 0.3333, 0.1667, 0.4969], ["N", 0.5, 0.5, 0.4969], ["N", 0.6667, 0.8333, 0.4969], ["N", 0.5, 0.0, 0.4969], ["N", 0.6667, 0.3333, 0.4969], ["N", 0.8333, 0.6667, 0.4969], ["N", 0.8333, 0.1667, 0.4969], ["Ga", 0.0, 0.5, 0.4577], ["Ga", 0.1667, 0.8333, 0.4577], ["Ga", 0.0, 0.0, 0.4577], ["Ga", 0.1667, 0.3333, 0.4577], ["Ga", 0.3333, 0.6667, 0.4577], ["Ga", 0.3333, 0.1667, 0.4577], ["Ga", 0.5, 0.5, 0.4577], ["Ga", 0.6667, 0.8333, 0.4577], ["Ga", 0.5, 0.0, 0.4577], ["Ga", 0.6667, 0.3333, 0.4577], ["Ga", 0.8333, 0.6667, 0.4577], ["Ga", 0.8333, 0.1667, 0.4577], ["N", 0.1667, 0.6667, 0.4449], ["N", 0.3333, 1.0, 0.4449], ["N", 0.1667, 0.1667, 0.4449], ["N", 0.3333, 0.5, 0.4449], ["N", 0.5, 0.8333, 0.4449], ["N", 0.5, 0.3333, 0.4449], ["N", 0.6667, 0.6667, 0.4449], ["N", 0.8333, 1.0, 0.4449], ["N", 0.6667, 0.1667, 0.4449], ["N", 0.8333, 0.5, 0.4449], ["N", 0.0, 0.8333, 0.4449], ["N", 1.0, 0.3333, 0.4449], ["Ga", 0.1667, 0.6667, 0.4057], ["Ga", 0.3333, 1.0, 0.4057], ["Ga", 0.1667, 0.1667, 0.4057], ["Ga", 0.3333, 0.5, 0.4057], ["Ga", 0.5, 0.8333, 0.4057], ["Ga", 0.5, 0.3333, 0.4057], ["Ga", 0.6667, 0.6667, 0.4057], ["Ga", 0.8333, 1.0, 0.4057], ["Ga", 0.6667, 0.1667, 0.4057], ["Ga", 0.8333, 0.5, 0.4057], ["Ga", 0.0, 0.8333, 0.4057], ["Ga", 1.0, 0.3333, 0.4057], ["N", 0.0, 0.5, 0.3929], ["N", 0.1667, 0.8333, 0.3929], ["N", 0.0, 0.0, 0.3929], ["N", 0.1667, 0.3333, 0.3929], ["N", 0.3333, 0.6667, 0.3929], ["N", 0.3333, 0.1667, 0.3929], ["N", 0.5, 0.5, 0.3929], ["N", 0.6667, 0.8333, 0.3929], ["N", 0.5, 0.0, 0.3929], ["N", 0.6667, 0.3333, 0.3929], ["N", 0.8333, 0.6667, 0.3929], ["N", 0.8333, 0.1667, 0.3929], ["Ga", 0.0, 0.5, 0.3537], ["Ga", 0.1667, 0.8333, 0.3537], ["Ga", 0.0, 0.0, 0.3537], ["Ga", 0.1667, 0.3333, 0.3537], ["Ga", 0.3333, 0.6667, 0.3537], ["Ga", 0.3333, 0.1667, 0.3537], ["Ga", 0.5, 0.5, 0.3537], ["Ga", 0.6667, 0.8333, 0.3537], ["Ga", 0.5, 0.0, 0.3537], ["Ga", 0.6667, 0.3333, 0.3537], ["Ga", 0.8333, 0.6667, 0.3537], ["Ga", 0.8333, 0.1667, 0.3537], ["N", 0.1667, 0.6667, 0.3409], ["N", 0.3333, 1.0, 0.3409], ["N", 0.1667, 0.1667, 0.3409], ["N", 0.3333, 0.5, 0.3409], ["N", 0.5, 0.8333, 0.3409], ["N", 0.5, 0.3333, 0.3409], ["N", 0.6667, 0.6667, 0.3409], ["N", 0.8333, 1.0, 0.3409], ["N", 0.6667, 0.1667, 0.3409], ["N", 0.8333, 0.5, 0.3409], ["N", 0.0, 0.8333, 0.3409], ["N", 1.0, 0.3333, 0.3409], ["H", 0.3333, 1.0, 0.3205], ["H", 0.1667, 0.1667, 0.3205], ["H", 0.3333, 0.5, 0.3205], ["H", 0.5, 0.8333, 0.3205], ["H", 0.6667, 0.6667, 0.3205], ["H", 0.6667, 0.1667, 0.3205], ["H", 0.8333, 0.5, 0.3205], ["H", 0.0, 0.8333, 0.3205], ["H", 1.0, 0.3333, 0.3205], ["Ga", 0.9974, 0.4966, 0.9982], ["Ga", 0.1751, 0.8383, 0.0004], ["Ga", 0.0009, 0.0003, 0.0069], ["Ga", 0.1675, 0.3375, 0.0064], ["Ga", 0.3349, 0.6722, 0.9988], ["Ga", 0.3387, 0.1748, 0.997], ["Ga", 0.5042, 0.5014, 0.0007], ["Ga", 0.67, 0.8335, 0.9997], ["Ga", 0.5018, 0.0055, 0.9991], ["Ga", 0.6672, 0.3341, 0.0003], ["Ga", 0.8386, 0.6717, 0.9994], ["Ga", 0.8327, 0.1655, 0.9989], ["N", 0.167, 0.6663, 0.0122], ["N", 0.3367, 0.0076, 0.0124], ["N", 0.1682, 0.1695, 0.0131], ["N", 0.3355, 0.5046, 0.0122], ["N", 0.5028, 0.8364, 0.0119], ["N", 0.4994, 0.3347, 0.0135], ["N", 0.6701, 0.6693, 0.0132], ["N", 0.8342, 0.0006, 0.0132], ["N", 0.6692, 0.1671, 0.0129], ["N", 0.8356, 0.5027, 0.0131], ["N", 0.0068, 0.837, 0.0133], ["N", 0.9981, 0.3313, 0.0131], ["Ga", 0.1663, 0.6659, 0.0515], ["Ga", 0.3344, 0.0015, 0.0515], ["Ga", 0.169, 0.1671, 0.0533], ["Ga", 0.3359, 0.5029, 0.0525], ["Ga", 0.5004, 0.8343, 0.0514], ["Ga", 0.5002, 0.3331, 0.0519], ["Ga", 0.6677, 0.6672, 0.052], ["Ga", 0.8314, 0.0001, 0.0527], ["Ga", 0.6664, 0.1667, 0.0518], ["Ga", 0.8334, 0.5, 0.0516], ["Ga", 0.0005, 0.8312, 0.0529], ["Ga", 0.9976, 0.3333, 0.0526], ["N", 0.0, 0.5, 0.0648], ["N", 0.1667, 0.8333, 0.0648], ["N", 0.0, 0.0, 0.0648], ["N", 0.1667, 0.3333, 0.0648], ["N", 0.3333, 0.6667, 0.0648], ["N", 0.3333, 0.1667, 0.0648], ["N", 0.5, 0.5, 0.0648], ["N", 0.6667, 0.8333, 0.0648], ["N", 0.5, 0.0, 0.0648], ["N", 0.6667, 0.3333, 0.0648], ["N", 0.8333, 0.6667, 0.0648], ["N", 0.8333, 0.1667, 0.0648], ["Ga", 0.0, 0.5, 0.104], ["Ga", 0.1667, 0.8333, 0.104], ["Ga", 0.0, 0.0, 0.104], ["Ga", 0.1667, 0.3333, 0.104], ["Ga", 0.3333, 0.6667, 0.104], ["Ga", 0.3333, 0.1667, 0.104], ["Ga", 0.5, 0.5, 0.104], ["Ga", 0.6667, 0.8333, 0.104], ["Ga", 0.5, 0.0, 0.104], ["Ga", 0.6667, 0.3333, 0.104], ["Ga", 0.8333, 0.6667, 0.104], ["Ga", 0.8333, 0.1667, 0.104], ["N", 0.1667, 0.6667, 0.1168], ["N", 0.3333, 1.0, 0.1168], ["N", 0.1667, 0.1667, 0.1168], ["N", 0.3333, 0.5, 0.1168], ["N", 0.5, 0.8333, 0.1168], ["N", 0.5, 0.3333, 0.1168], ["N", 0.6667, 0.6667, 0.1168], ["N", 0.8333, 1.0, 0.1168], ["N", 0.6667, 0.1667, 0.1168], ["N", 0.8333, 0.5, 0.1168], ["N", 0.0, 0.8333, 0.1168], ["N", 1.0, 0.3333, 0.1168], ["Ga", 0.1667, 0.6667, 0.156], ["Ga", 0.3333, 1.0, 0.156], ["Ga", 0.1667, 0.1667, 0.156], ["Ga", 0.3333, 0.5, 0.156], ["Ga", 0.5, 0.8333, 0.156], ["Ga", 0.5, 0.3333, 0.156], ["Ga", 0.6667, 0.6667, 0.156], ["Ga", 0.8333, 1.0, 0.156], ["Ga", 0.6667, 0.1667, 0.156], ["Ga", 0.8333, 0.5, 0.156], ["Ga", 0.0, 0.8333, 0.156], ["Ga", 1.0, 0.3333, 0.156], ["N", 0.0, 0.5, 0.1688], ["N", 0.1667, 0.8333, 0.1688], ["N", 0.0, 0.0, 0.1688], ["N", 0.1667, 0.3333, 0.1688], ["N", 0.3333, 0.6667, 0.1688], ["N", 0.3333, 0.1667, 0.1688], ["N", 0.5, 0.5, 0.1688], ["N", 0.6667, 0.8333, 0.1688], ["N", 0.5, 0.0, 0.1688], ["N", 0.6667, 0.3333, 0.1688], ["N", 0.8333, 0.6667, 0.1688], ["N", 0.8333, 0.1667, 0.1688], ["Ga", 0.0, 0.5, 0.208], ["Ga", 0.1667, 0.8333, 0.208], ["Ga", 0.0, 0.0, 0.208], ["Ga", 0.1667, 0.3333, 0.208], ["Ga", 0.3333, 0.6667, 0.208], ["Ga", 0.3333, 0.1667, 0.208], ["Ga", 0.5, 0.5, 0.208], ["Ga", 0.6667, 0.8333, 0.208], ["Ga", 0.5, 0.0, 0.208], ["Ga", 0.6667, 0.3333, 0.208], ["Ga", 0.8333, 0.6667, 0.208], ["Ga", 0.8333, 0.1667, 0.208], ["N", 0.1667, 0.6667, 0.2208], ["N", 0.3333, 1.0, 0.2208], ["N", 0.1667, 0.1667, 0.2208], ["N", 0.3333, 0.5, 0.2208], ["N", 0.5, 0.8333, 0.2208], ["N", 0.5, 0.3333, 0.2208], ["N", 0.6667, 0.6667, 0.2208], ["N", 0.8333, 1.0, 0.2208], ["N", 0.6667, 0.1667, 0.2208], ["N", 0.8333, 0.5, 0.2208], ["N", 0.0, 0.8333, 0.2208], ["N", 1.0, 0.3333, 0.2208], ["H", 0.3333, 1.0, 0.2412], ["H", 0.1667, 0.1667, 0.2412], ["H", 0.3333, 0.5, 0.2412], ["H", 0.5, 0.8333, 0.2412], ["H", 0.6667, 0.6667, 0.2412], ["H", 0.6667, 0.1667, 0.2412], ["H", 0.8333, 0.5, 0.2412], ["H", 0.0, 0.8333, 0.2412], ["H", 1.0, 0.3333, 0.2412], ["O", 0.935, 0.3397, 0.7963], ["Zn", 0.994, 0.8674, 0.7999], ["O", 0.5591, 0.9204, 0.7844], ["Hf", 0.6286, 0.5317, 0.894], ["Zn", 0.1508, 0.2832, 0.8984], ["O", 0.7445, 0.933, 0.6449], ["O", 0.1745, 0.347, 0.5977], ["Zn", 0.3947, 0.9693, 0.7294], ["Zn", 0.8361, 0.3245, 0.6153], ["Zn", 0.833, 0.8178, 0.8509], ["N", 0.1243, 0.4598, 0.6845], ["Zn", 0.6078, 0.6165, 0.7218], ["Zn", 0.4547, 0.0871, 0.8345], ["O", 0.1246, 0.0802, 0.8001], ["Zn", 0.2038, 0.0011, 0.9444], ["Zn", 0.4861, 0.4715, 0.6635], ["O", 0.9747, 0.4828, 0.7424], ["O", 0.3659, 0.5266, 0.6429], ["N", 0.6297, 0.621, 0.6832], ["N", 0.6906, 0.5385, 0.7452], ["N", 0.1798, 0.7204, 0.6473], ["Zn", 0.8468, 0.5405, 0.7263], ["Zn", 0.9882, 0.5394, 0.7811], ["Zn", 0.7794, 0.3028, 0.8192], ["Hf", 0.6145, 0.3829, 0.7736], ["N", 0.9917, 0.4791, 0.9607], ["Zn", 0.0198, 0.9713, 0.8943], ["Zn", 0.1477, 0.303, 0.6765], ["Zn", 0.5697, 0.374, 0.8374], ["Hf", 0.0022, 0.6738, 0.6243], ["N", 0.7916, 0.254, 0.6524], ["Zn", 0.6457, 0.253, 0.7169], ["O", 0.3523, 0.012, 0.9188], ["N", 0.3161, 0.1893, 0.9601], ["N", 0.2011, 0.3699, 0.9312], ["Hf", 0.3546, 0.1692, 0.6801], ["O", 0.1905, 0.9851, 0.6772], ["N", 0.4763, 0.1116, 0.7004], ["O", 0.8623, 0.108, 0.7537], ["Zn", 0.2703, 0.6189, 0.6625], ["O", 0.101, 0.0648, 0.7417], ["O", 0.1465, 0.1957, 0.6435], ["O", 0.7116, 0.871, 0.8603], ["O", 0.8363, 0.1547, 0.5992], ["O", 0.5162, 0.5171, 0.9639], ["Zn", 0.2423, 0.0593, 0.7707], ["Zn", 0.7953, 0.683, 0.7712], ["N", 0.9535, 0.7748, 0.8335], ["Zn", 0.9292, 0.0656, 0.7209], ["O", 0.2917, 0.8959, 0.8258], ["Hf", 0.3504, 0.8403, 0.934], ["Zn", 0.0155, 0.1784, 0.6135], ["Zn", 0.4217, 0.7478, 0.7159], ["N", 0.4877, 0.3337, 0.9085], ["Zn", 0.3239, 0.3277, 0.6195], ["Zn", 0.2552, 0.268, 0.7364], ["O", 0.8157, 0.5423, 0.9028], ["Zn", 0.5962, 0.0461, 0.8917], ["Zn", 0.5659, 0.0926, 0.7742], ["O", 0.3409, 0.9537, 0.7682], ["Zn", 0.4513, 0.5497, 0.8297], ["O", 0.5296, 0.4567, 0.8042], ["O", 0.5521, 0.6284, 0.9133], ["O", 0.6857, 0.8426, 0.9625], ["Zn", 0.1929, 0.1907, 0.8372], ["Zn", 0.1435, 0.993, 0.6123], ["N", 0.2487, 0.7656, 0.7177], ["O", 0.8311, 0.1535, 0.9622], ["Zn", 0.0342, 0.0021, 0.6636], ["N", 0.6769, 0.2575, 0.7539], ["O", 0.5689, 0.0356, 0.8543], ["O", 0.4952, 0.0083, 0.9619], ["Zn", 0.8626, 0.2829, 0.7577], ["Zn", 0.8451, 0.8322, 0.9421], ["O", 0.3329, 0.6739, 0.5981], ["Zn", 0.163, 0.5098, 0.6103], ["Zn", 0.8203, 0.3166, 0.9465], ["Zn", 0.6687, 0.0028, 0.9453], ["O", 0.9684, 0.1084, 0.6847], ["O", 0.6652, 0.3278, 0.5989], ["Hf", 0.6688, 0.8819, 0.7533], ["N", 0.9905, 0.5038, 0.6018], ["Zn", 0.4901, 0.1711, 0.6164], ["Zn", 0.1533, 0.5083, 0.9408], ["Zn", 0.1684, 0.7542, 0.7535], ["O", 0.5034, 0.4883, 0.5991], ["N", 0.4901, 0.9988, 0.605], ["N", 0.6914, 0.2161, 0.9131], ["Zn", 0.9335, 0.3929, 0.6757], ["Zn", 0.852, 0.5781, 0.8332], ["Zn", 0.1394, 0.8513, 0.8492], ["Zn", 0.8292, 0.8433, 0.6153], ["O", 0.9889, 0.0065, 0.5962], ["N", 0.4809, 0.2924, 0.6488], ["N", 0.2029, 0.6297, 0.7824], ["Hf", 0.5184, 0.1985, 0.9345], ["O", 0.814, 0.5238, 0.7933], ["O", 0.8003, 0.8617, 0.7261], ["O", 0.4328, 0.7132, 0.8242], ["Zn", 0.6777, 0.5001, 0.6132], ["Zn", 0.3258, 0.5759, 0.7599], ["Zn", 0.384, 0.3745, 0.9384], ["Zn", 0.1349, 0.42, 0.7987], ["Zn", 0.482, 0.646, 0.613], ["Zn", 0.5143, 0.682, 0.9473], ["O", 0.1074, 0.8579, 0.8857], ["Zn", 0.5232, 0.9805, 0.6861], ["Zn", 0.1238, 0.1911, 0.9487], ["O", 0.021, 0.7922, 0.7648], ["N", 0.6534, 0.3278, 0.963], ["Zn", 0.6546, 0.9861, 0.6149], ["O", 0.7765, 0.4114, 0.6951], ["O", 0.4688, 0.7961, 0.6766], ["Zn", 0.3359, 0.3417, 0.7903], ["N", 0.5385, 0.8837, 0.9159], ["N", 0.5003, 0.6819, 0.7435], ["Zn", 0.6716, 0.3345, 0.6601], ["N", 0.8565, 0.6886, 0.9616], ["O", 0.6514, 0.8121, 0.5983], ["O", 0.3151, 0.1589, 0.5995], ["O", 0.3857, 0.2084, 0.8459], ["N", 0.7554, 0.3995, 0.8491], ["Zn", 0.8056, 0.6304, 0.6781], ["Zn", 0.3217, 0.8363, 0.6192], ["O", 0.1663, 0.6773, 0.9189], ["O", 0.8126, 0.8616, 0.7817], ["O", 0.9644, 0.719, 0.7024], ["N", 0.1403, 0.1496, 0.8754], ["O", 0.8158, 0.5434, 0.6443], ["Zn", 0.3412, 0.2089, 0.884], ["Zn", 0.6564, 0.8268, 0.8975], ["Zn", 0.8258, 0.1117, 0.6624], ["O", 0.5822, 0.2135, 0.8055], ["Zn", 0.1244, 0.5549, 0.716], ["Zn", 0.7569, 0.3469, 0.885], ["O", 0.5852, 0.9588, 0.7257], ["Zn", 0.9775, 0.8542, 0.7296], ["O", 0.983, 0.8519, 0.6384], ["O", 0.3014, 0.2946, 0.6989], ["O", 0.1871, 0.8364, 0.9631], ["O", 0.3962, 0.2559, 0.7624], ["Zn", 0.1573, 0.7921, 0.6837], ["Zn", 0.0073, 0.6785, 0.8999], ["Hf", 0.3595, 0.8071, 0.7999], ["O", 0.0307, 0.0036, 0.9369], ["O", 0.2531, 0.3826, 0.8219], ["O", 0.3468, 0.6829, 0.9611], ["O", 0.5716, 0.5406, 0.8573], ["Zn", 0.984, 0.0703, 0.7749], ["O", 0.8351, 0.6744, 0.5976], ["O", 0.2169, 0.3749, 0.7635], ["Zn", 0.0094, 0.6576, 0.9528], ["Zn", 0.6345, 0.78, 0.6688], ["Zn", 0.5722, 0.8782, 0.8415], ["O", 0.829, 0.8193, 0.9023], ["O", 0.1496, 0.829, 0.5975], ["Zn", 0.6985, 0.5127, 0.9543]]}, "structure_after_r2scan": {"lattice_angstrom": [[9.567, 5.524, 0.0], [-9.567, 5.524, 0.0], [0.0, 0.0, 49.951]], "sites_fractional": [["Ga", 0.9956, 0.5, 0.5635], ["Ga", 0.1635, 0.8315, 0.5609], ["Ga", 0.9964, 0.9999, 0.5596], ["Ga", 0.1666, 0.3361, 0.5607], ["Ga", 0.333, 0.6692, 0.561], ["Ga", 0.3293, 0.1648, 0.5622], ["Ga", 0.5001, 0.4963, 0.5616], ["Ga", 0.6623, 0.8286, 0.561], ["Ga", 0.4962, 0.9988, 0.566], ["Ga", 0.666, 0.3308, 0.5616], ["Ga", 0.8328, 0.6673, 0.5611], ["Ga", 0.8318, 0.1634, 0.5617], ["N", 0.1639, 0.6648, 0.5489], ["N", 0.3324, 0.9994, 0.5498], ["N", 0.1656, 0.1682, 0.5486], ["N", 0.3355, 0.5019, 0.5489], ["N", 0.499, 0.8363, 0.5494], ["N", 0.4976, 0.3291, 0.5491], ["N", 0.6645, 0.6638, 0.5485], ["N", 0.8281, 0.9963, 0.5483], ["N", 0.6636, 0.1624, 0.5499], ["N", 0.8308, 0.4992, 0.5488], ["N", 0.9986, 0.8336, 0.5482], ["N", 0.9974, 0.3333, 0.5492], ["Ga", 0.1658, 0.666, 0.5099], ["Ga", 0.3342, 0.0001, 0.5104], ["Ga", 0.1672, 0.1672, 0.5096], ["Ga", 0.3341, 0.5006, 0.5098], ["Ga", 0.5, 0.8348, 0.5102], ["Ga", 0.4998, 0.3327, 0.5099], ["Ga", 0.6665, 0.6663, 0.5096], ["Ga", 0.8323, 0.9997, 0.5094], ["Ga", 0.6655, 0.1653, 0.5105], ["Ga", 0.8333, 0.4998, 0.5099], ["Ga", 0.9999, 0.8331, 0.5094], ["Ga", 0.9993, 0.3337, 0.5101], ["N", 0.0, 0.5, 0.4969], ["N", 0.1667, 0.8333, 0.4969], ["N", 0.0, 0.0, 0.4969], ["N", 0.1667, 0.3333, 0.4969], ["N", 0.3333, 0.6667, 0.4969], ["N", 0.3333, 0.1667, 0.4969], ["N", 0.5, 0.5, 0.4969], ["N", 0.6667, 0.8333, 0.4969], ["N", 0.5, 0.0, 0.4969], ["N", 0.6667, 0.3333, 0.4969], ["N", 0.8333, 0.6667, 0.4969], ["N", 0.8333, 0.1667, 0.4969], ["Ga", 0.0, 0.5, 0.4577], ["Ga", 0.1667, 0.8333, 0.4577], ["Ga", 0.0, 0.0, 0.4577], ["Ga", 0.1667, 0.3333, 0.4577], ["Ga", 0.3333, 0.6667, 0.4577], ["Ga", 0.3333, 0.1667, 0.4577], ["Ga", 0.5, 0.5, 0.4577], ["Ga", 0.6667, 0.8333, 0.4577], ["Ga", 0.5, 0.0, 0.4577], ["Ga", 0.6667, 0.3333, 0.4577], ["Ga", 0.8333, 0.6667, 0.4577], ["Ga", 0.8333, 0.1667, 0.4577], ["N", 0.1667, 0.6667, 0.4449], ["N", 0.3333, 1.0, 0.4449], ["N", 0.1667, 0.1667, 0.4449], ["N", 0.3333, 0.5, 0.4449], ["N", 0.5, 0.8333, 0.4449], ["N", 0.5, 0.3333, 0.4449], ["N", 0.6667, 0.6667, 0.4449], ["N", 0.8333, 1.0, 0.4449], ["N", 0.6667, 0.1667, 0.4449], ["N", 0.8333, 0.5, 0.4449], ["N", 0.0, 0.8333, 0.4449], ["N", 1.0, 0.3333, 0.4449], ["Ga", 0.1667, 0.6667, 0.4057], ["Ga", 0.3333, 1.0, 0.4057], ["Ga", 0.1667, 0.1667, 0.4057], ["Ga", 0.3333, 0.5, 0.4057], ["Ga", 0.5, 0.8333, 0.4057], ["Ga", 0.5, 0.3333, 0.4057], ["Ga", 0.6667, 0.6667, 0.4057], ["Ga", 0.8333, 1.0, 0.4057], ["Ga", 0.6667, 0.1667, 0.4057], ["Ga", 0.8333, 0.5, 0.4057], ["Ga", 0.0, 0.8333, 0.4057], ["Ga", 1.0, 0.3333, 0.4057], ["N", 0.0, 0.5, 0.3929], ["N", 0.1667, 0.8333, 0.3929], ["N", 0.0, 0.0, 0.3929], ["N", 0.1667, 0.3333, 0.3929], ["N", 0.3333, 0.6667, 0.3929], ["N", 0.3333, 0.1667, 0.3929], ["N", 0.5, 0.5, 0.3929], ["N", 0.6667, 0.8333, 0.3929], ["N", 0.5, 0.0, 0.3929], ["N", 0.6667, 0.3333, 0.3929], ["N", 0.8333, 0.6667, 0.3929], ["N", 0.8333, 0.1667, 0.3929], ["Ga", 0.0, 0.5, 0.3537], ["Ga", 0.1667, 0.8333, 0.3537], ["Ga", 0.0, 0.0, 0.3537], ["Ga", 0.1667, 0.3333, 0.3537], ["Ga", 0.3333, 0.6667, 0.3537], ["Ga", 0.3333, 0.1667, 0.3537], ["Ga", 0.5, 0.5, 0.3537], ["Ga", 0.6667, 0.8333, 0.3537], ["Ga", 0.5, 0.0, 0.3537], ["Ga", 0.6667, 0.3333, 0.3537], ["Ga", 0.8333, 0.6667, 0.3537], ["Ga", 0.8333, 0.1667, 0.3537], ["N", 0.1667, 0.6667, 0.3409], ["N", 0.3333, 1.0, 0.3409], ["N", 0.1667, 0.1667, 0.3409], ["N", 0.3333, 0.5, 0.3409], ["N", 0.5, 0.8333, 0.3409], ["N", 0.5, 0.3333, 0.3409], ["N", 0.6667, 0.6667, 0.3409], ["N", 0.8333, 1.0, 0.3409], ["N", 0.6667, 0.1667, 0.3409], ["N", 0.8333, 0.5, 0.3409], ["N", 0.0, 0.8333, 0.3409], ["N", 1.0, 0.3333, 0.3409], ["H", 0.3333, 1.0, 0.3205], ["H", 0.1667, 0.1667, 0.3205], ["H", 0.3333, 0.5, 0.3205], ["H", 0.5, 0.8333, 0.3205], ["H", 0.6667, 0.6667, 0.3205], ["H", 0.6667, 0.1667, 0.3205], ["H", 0.8333, 0.5, 0.3205], ["H", 0.0, 0.8333, 0.3205], ["H", 1.0, 0.3333, 0.3205], ["Ga", 0.0005, 0.4953, 0.9977], ["Ga", 0.1739, 0.8398, 0.0007], ["Ga", 0.0025, 0.0003, 0.0077], ["Ga", 0.1776, 0.3203, 0.9991], ["Ga", 0.3331, 0.6707, 0.998], ["Ga", 0.3287, 0.1758, 0.9999], ["Ga", 0.5042, 0.5027, 0.9994], ["Ga", 0.6683, 0.8335, 0.9983], ["Ga", 0.5028, 0.0069, 0.9988], ["Ga", 0.667, 0.334, 0.9996], ["Ga", 0.8374, 0.6713, 0.9988], ["Ga", 0.8381, 0.1676, 0.9983], ["N", 0.1677, 0.6679, 0.012], ["N", 0.3383, 0.0097, 0.0124], ["N", 0.1642, 0.1623, 0.0177], ["N", 0.3332, 0.5007, 0.0107], ["N", 0.5018, 0.8364, 0.0115], ["N", 0.5003, 0.3359, 0.0131], ["N", 0.6694, 0.6701, 0.0126], ["N", 0.833, 0.9992, 0.0124], ["N", 0.6728, 0.1681, 0.0122], ["N", 0.836, 0.5018, 0.0125], ["N", 0.0043, 0.8341, 0.0136], ["N", 0.0088, 0.3299, 0.011], ["Ga", 0.1665, 0.6659, 0.0512], ["Ga", 0.3346, 0.0021, 0.0516], ["Ga", 0.1678, 0.1679, 0.0549], ["Ga", 0.3331, 0.5002, 0.051], ["Ga", 0.5, 0.8337, 0.051], ["Ga", 0.5003, 0.3338, 0.0518], ["Ga", 0.6671, 0.667, 0.0515], ["Ga", 0.8311, 0.0, 0.0523], ["Ga", 0.6673, 0.1671, 0.0514], ["Ga", 0.8337, 0.5, 0.0512], ["Ga", 0.0002, 0.8312, 0.0528], ["Ga", 0.0016, 0.333, 0.0508], ["N", 0.0, 0.5, 0.0648], ["N", 0.1667, 0.8333, 0.0648], ["N", 0.0, 0.0, 0.0648], ["N", 0.1667, 0.3333, 0.0648], ["N", 0.3333, 0.6667, 0.0648], ["N", 0.3333, 0.1667, 0.0648], ["N", 0.5, 0.5, 0.0648], ["N", 0.6667, 0.8333, 0.0648], ["N", 0.5, 0.0, 0.0648], ["N", 0.6667, 0.3333, 0.0648], ["N", 0.8333, 0.6667, 0.0648], ["N", 0.8333, 0.1667, 0.0648], ["Ga", 0.0, 0.5, 0.104], ["Ga", 0.1667, 0.8333, 0.104], ["Ga", 0.0, 0.0, 0.104], ["Ga", 0.1667, 0.3333, 0.104], ["Ga", 0.3333, 0.6667, 0.104], ["Ga", 0.3333, 0.1667, 0.104], ["Ga", 0.5, 0.5, 0.104], ["Ga", 0.6667, 0.8333, 0.104], ["Ga", 0.5, 0.0, 0.104], ["Ga", 0.6667, 0.3333, 0.104], ["Ga", 0.8333, 0.6667, 0.104], ["Ga", 0.8333, 0.1667, 0.104], ["N", 0.1667, 0.6667, 0.1168], ["N", 0.3333, 1.0, 0.1168], ["N", 0.1667, 0.1667, 0.1168], ["N", 0.3333, 0.5, 0.1168], ["N", 0.5, 0.8333, 0.1168], ["N", 0.5, 0.3333, 0.1168], ["N", 0.6667, 0.6667, 0.1168], ["N", 0.8333, 1.0, 0.1168], ["N", 0.6667, 0.1667, 0.1168], ["N", 0.8333, 0.5, 0.1168], ["N", 0.0, 0.8333, 0.1168], ["N", 1.0, 0.3333, 0.1168], ["Ga", 0.1667, 0.6667, 0.156], ["Ga", 0.3333, 1.0, 0.156], ["Ga", 0.1667, 0.1667, 0.156], ["Ga", 0.3333, 0.5, 0.156], ["Ga", 0.5, 0.8333, 0.156], ["Ga", 0.5, 0.3333, 0.156], ["Ga", 0.6667, 0.6667, 0.156], ["Ga", 0.8333, 1.0, 0.156], ["Ga", 0.6667, 0.1667, 0.156], ["Ga", 0.8333, 0.5, 0.156], ["Ga", 0.0, 0.8333, 0.156], ["Ga", 1.0, 0.3333, 0.156], ["N", 0.0, 0.5, 0.1688], ["N", 0.1667, 0.8333, 0.1688], ["N", 0.0, 0.0, 0.1688], ["N", 0.1667, 0.3333, 0.1688], ["N", 0.3333, 0.6667, 0.1688], ["N", 0.3333, 0.1667, 0.1688], ["N", 0.5, 0.5, 0.1688], ["N", 0.6667, 0.8333, 0.1688], ["N", 0.5, 0.0, 0.1688], ["N", 0.6667, 0.3333, 0.1688], ["N", 0.8333, 0.6667, 0.1688], ["N", 0.8333, 0.1667, 0.1688], ["Ga", 0.0, 0.5, 0.208], ["Ga", 0.1667, 0.8333, 0.208], ["Ga", 0.0, 0.0, 0.208], ["Ga", 0.1667, 0.3333, 0.208], ["Ga", 0.3333, 0.6667, 0.208], ["Ga", 0.3333, 0.1667, 0.208], ["Ga", 0.5, 0.5, 0.208], ["Ga", 0.6667, 0.8333, 0.208], ["Ga", 0.5, 0.0, 0.208], ["Ga", 0.6667, 0.3333, 0.208], ["Ga", 0.8333, 0.6667, 0.208], ["Ga", 0.8333, 0.1667, 0.208], ["N", 0.1667, 0.6667, 0.2208], ["N", 0.3333, 1.0, 0.2208], ["N", 0.1667, 0.1667, 0.2208], ["N", 0.3333, 0.5, 0.2208], ["N", 0.5, 0.8333, 0.2208], ["N", 0.5, 0.3333, 0.2208], ["N", 0.6667, 0.6667, 0.2208], ["N", 0.8333, 1.0, 0.2208], ["N", 0.6667, 0.1667, 0.2208], ["N", 0.8333, 0.5, 0.2208], ["N", 0.0, 0.8333, 0.2208], ["N", 1.0, 0.3333, 0.2208], ["H", 0.3333, 1.0, 0.2412], ["H", 0.1667, 0.1667, 0.2412], ["H", 0.3333, 0.5, 0.2412], ["H", 0.5, 0.8333, 0.2412], ["H", 0.6667, 0.6667, 0.2412], ["H", 0.6667, 0.1667, 0.2412], ["H", 0.8333, 0.5, 0.2412], ["H", 0.0, 0.8333, 0.2412], ["H", 1.0, 0.3333, 0.2412], ["O", 0.936, 0.3353, 0.7999], ["Zn", 0.9692, 0.8948, 0.8028], ["O", 0.5758, 0.9291, 0.7897], ["Hf", 0.6202, 0.5548, 0.896], ["Zn", 0.1562, 0.3062, 0.896], ["O", 0.7418, 0.9284, 0.6457], ["O", 0.1727, 0.3486, 0.5981], ["Zn", 0.4022, 0.9659, 0.732], ["Zn", 0.8405, 0.3256, 0.6156], ["Zn", 0.8373, 0.8201, 0.8611], ["N", 0.1356, 0.4578, 0.6863], ["Zn", 0.6103, 0.614, 0.724], ["Zn", 0.4652, 0.094, 0.8351], ["O", 0.1318, 0.0947, 0.8003], ["Zn", 0.1887, 0.035, 0.9491], ["Zn", 0.4905, 0.4658, 0.665], ["O", 0.9841, 0.4851, 0.7447], ["O", 0.3731, 0.5228, 0.6433], ["N", 0.6329, 0.6168, 0.6849], ["N", 0.7011, 0.5386, 0.746], ["N", 0.1831, 0.7157, 0.648], ["Zn", 0.8566, 0.5396, 0.7277], ["Zn", 0.9887, 0.5335, 0.7842], ["Zn", 0.7716, 0.2777, 0.8251], ["Hf", 0.6197, 0.382, 0.7748], ["N", 0.9942, 0.4902, 0.9603], ["Zn", 0.0675, 0.0119, 0.8953], ["Zn", 0.1526, 0.2977, 0.6777], ["Zn", 0.5822, 0.3844, 0.8379], ["Hf", 0.0052, 0.6749, 0.6254], ["N", 0.8077, 0.2581, 0.6528], ["Zn", 0.6541, 0.2526, 0.718], ["O", 0.3363, 0.0375, 0.9246], ["N", 0.2485, 0.2166, 0.9686], ["N", 0.1791, 0.3711, 0.9302], ["Hf", 0.3676, 0.1652, 0.6803], ["O", 0.2035, 0.9836, 0.675], ["N", 0.4833, 0.1066, 0.702], ["O", 0.8788, 0.1153, 0.7553], ["Zn", 0.2767, 0.6162, 0.6638], ["O", 0.117, 0.073, 0.7401], ["O", 0.1462, 0.1936, 0.6435], ["O", 0.7097, 0.8842, 0.86], ["O", 0.8361, 0.1535, 0.5993], ["O", 0.5131, 0.5173, 0.9623], ["Zn", 0.2337, 0.0437, 0.771], ["Zn", 0.8052, 0.6814, 0.7732], ["N", 0.9463, 0.7903, 0.835], ["Zn", 0.9321, 0.0631, 0.7222], ["O", 0.3011, 0.9004, 0.8298], ["Hf", 0.3418, 0.8585, 0.934], ["Zn", 0.015, 0.178, 0.6141], ["Zn", 0.424, 0.7413, 0.7189], ["N", 0.4888, 0.3454, 0.9123], ["Zn", 0.3225, 0.3309, 0.6199], ["Zn", 0.2812, 0.2729, 0.7354], ["O", 0.8031, 0.5454, 0.9061], ["Zn", 0.6296, 0.0662, 0.8859], ["Zn", 0.5718, 0.0939, 0.7765], ["O", 0.3496, 0.9515, 0.7709], ["Zn", 0.4643, 0.5628, 0.8297], ["O", 0.5362, 0.462, 0.8045], ["O", 0.4968, 0.622, 0.9099], ["O", 0.6752, 0.8431, 0.9607], ["Zn", 0.2087, 0.2004, 0.836], ["Zn", 0.1458, 0.9952, 0.6134], ["N", 0.2522, 0.7635, 0.7202], ["O", 0.8454, 0.1555, 0.9605], ["Zn", 0.0426, 0.0009, 0.6649], ["N", 0.6815, 0.2552, 0.755], ["O", 0.6276, 0.0811, 0.8473], ["O", 0.5017, 0.0166, 0.9616], ["Zn", 0.8651, 0.282, 0.7607], ["Zn", 0.8357, 0.8298, 0.9391], ["O", 0.3357, 0.6734, 0.5985], ["Zn", 0.164, 0.5136, 0.6114], ["Zn", 0.8285, 0.3303, 0.945], ["Zn", 0.6634, 0.0028, 0.9433], ["O", 0.9717, 0.1028, 0.6857], ["O", 0.6681, 0.3284, 0.599], ["Hf", 0.6747, 0.8751, 0.7565], ["N", 0.9916, 0.5066, 0.6017], ["Zn", 0.4929, 0.1723, 0.6172], ["Zn", 0.1561, 0.5264, 0.9389], ["Zn", 0.1652, 0.7504, 0.7556], ["O", 0.5052, 0.4872, 0.5992], ["N", 0.4914, 0.9992, 0.6053], ["N", 0.7098, 0.2269, 0.9113], ["Zn", 0.9449, 0.3936, 0.6775], ["Zn", 0.8576, 0.5928, 0.8335], ["Zn", 0.1331, 0.8592, 0.8481], ["Zn", 0.8302, 0.8437, 0.6162], ["O", 0.9903, 0.0063, 0.5965], ["N", 0.4943, 0.2912, 0.6495], ["N", 0.2027, 0.6284, 0.7861], ["Hf", 0.5374, 0.2051, 0.9317], ["O", 0.821, 0.5317, 0.7942], ["O", 0.8035, 0.8605, 0.7286], ["O", 0.4452, 0.7243, 0.8253], ["Zn", 0.6793, 0.4986, 0.6143], ["Zn", 0.3205, 0.5725, 0.7632], ["Zn", 0.3552, 0.3613, 0.9399], ["Zn", 0.135, 0.4308, 0.8053], ["Zn", 0.4851, 0.645, 0.6136], ["Zn", 0.502, 0.6765, 0.9464], ["O", 0.0939, 0.862, 0.8854], ["Zn", 0.5325, 0.974, 0.6891], ["Zn", 0.0337, 0.1943, 0.9458], ["O", 0.0377, 0.8161, 0.7671], ["N", 0.653, 0.3275, 0.9623], ["Zn", 0.6545, 0.9848, 0.6158], ["O", 0.7888, 0.411, 0.6961], ["O", 0.4702, 0.7877, 0.6791], ["Zn", 0.3459, 0.3501, 0.7902], ["N", 0.5259, 0.9115, 0.9124], ["N", 0.5006, 0.6757, 0.7471], ["Zn", 0.6851, 0.3358, 0.6608], ["N", 0.8514, 0.6933, 0.961], ["O", 0.6527, 0.8123, 0.5985], ["O", 0.3167, 0.1612, 0.5999], ["O", 0.3991, 0.2157, 0.8471], ["N", 0.7687, 0.4142, 0.8493], ["Zn", 0.8108, 0.6296, 0.6801], ["Zn", 0.3239, 0.8366, 0.6202], ["O", 0.16, 0.6954, 0.9191], ["O", 0.7898, 0.8397, 0.7849], ["O", 0.9721, 0.7235, 0.7036], ["N", 0.1587, 0.1767, 0.8735], ["O", 0.8196, 0.5455, 0.6453], ["Zn", 0.3579, 0.2395, 0.8841], ["Zn", 0.6048, 0.813, 0.8932], ["Zn", 0.8308, 0.1085, 0.6631], ["O", 0.5873, 0.2234, 0.8059], ["Zn", 0.1331, 0.5505, 0.7183], ["Zn", 0.7657, 0.3714, 0.8855], ["O", 0.5876, 0.9527, 0.7287], ["Zn", 0.9817, 0.8548, 0.7316], ["O", 0.9844, 0.8521, 0.6389], ["O", 0.3176, 0.2978, 0.6976], ["O", 0.1818, 0.858, 0.9637], ["O", 0.3998, 0.2519, 0.7635], ["Zn", 0.1639, 0.7887, 0.6854], ["Zn", 0.9919, 0.6867, 0.9011], ["Hf", 0.3606, 0.8095, 0.8028], ["O", 0.0112, 0.012, 0.9326], ["O", 0.2659, 0.3939, 0.8219], ["O", 0.3429, 0.6971, 0.9601], ["O", 0.5712, 0.5415, 0.8585], ["Zn", 0.0537, 0.1597, 0.7718], ["O", 0.8347, 0.674, 0.5982], ["O", 0.2142, 0.3626, 0.763], ["Zn", 0.0109, 0.6704, 0.9528], ["Zn", 0.6364, 0.7746, 0.67], ["Zn", 0.6235, 0.9131, 0.8307], ["O", 0.7732, 0.7731, 0.9009], ["O", 0.151, 0.8299, 0.5981], ["Zn", 0.6986, 0.5129, 0.952]]}, "definitions": "The barrier for holes is the channel's valence edge less the insulator's, and that for electrons is the insulator's conduction edge less the channel's. By our own rule, the glass's valence edge passes over one filled level for every 20 anions, which in oxides usually puts it 0.2 to 0.7 eV under the highest, and with nitrogen can put it further. Its conduction edge passes over up to as many empty levels that are spread over fewer than ten atoms.", "run_times": ["r²SCAN and HSE06 on the channel's crystal (4 atoms): 11 s on 16 vCPUs (Intel Xeon).", "melt, quench and vibrations of the glass with PET-MAD, 6 runs (137 atoms): 4,224 to 4,928 s each on 4 vCPUs (AMD EPYC).", "r²SCAN relaxation of the glass in the DFT code, 6 runs (137 atoms): 368 to 1,154 s each on 16 vCPUs (AMD EPYC, Intel Xeon).", "levels of the glass in the DFT code, once with HSE06 and twice with dielectric-dependent PBE0, 6 runs (137 atoms): 830 to 1,463 s each on 16 vCPUs (AMD EPYC, Intel Xeon).", "melt and quench of the insulator on the channel with PET-MAD, 10 runs (325 atoms): 1,208 to 3,700 s each on 16 vCPUs (AMD EPYC).", "r²SCAN relaxation of the stack in the DFT code, 10 runs (415 atoms): 531 to 834 s each on 16 vCPUs (AMD EPYC)."]}